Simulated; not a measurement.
{"formula": "CrV(PO4)2F2", "space_group": "P-1", "property": "orbital make-up of the electronic states", "method": {"name": "r²SCAN+U (U = 1 eV on Cr and 1 eV on V), with Löwdin's projections of the states", "program": "our DFT code", "known_error": "In our tests on eleven compounds of Cr to Ni, VASP's U, which acts on other orbitals than our DFT code's, gave the d states 1 to 9 points more of the valence edge, in one made the lowest empty state another band's, and moved the d states' centre up by up to 0.4 eV and the anion's p down by up to 0.6 in the five where those were compared, while another choice of orbitals often changes a share by 10 to 60% of itself."}, "notes": ["Our DFT code projects the states on free atoms' orbitals, made orthogonal by Löwdin's method, and our own script averages over energy, so counts and shares are approximate.", "A shell's centre is the mean energy of the middle 80% of its filled states, over all its element's atoms, and its marks are the means around their 10% and 90% points. Its count includes its share of the bonds, so a formally empty shell has one too.", "What a shell has below the lowest energy that is counted, as in the 2s bands of N, O and F, is left out, so its count can be short.", "Energies are from the valence-band top, and states are counted down to −12 eV. A shell may have gaps between its marks, so its centre is a mean and needn't be a level. Weight in a distant band can pull a mark far out, and the centre too.", "The U lowers the filled states of the shell that it acts on and raises the empty ones, so these figures depend on its size.", "The shares of the highest filled and the lowest empty state are means over any states that are degenerate with them. Those within 0.3 eV can differ, since a flatter band nearby can outweigh that state.", "The rest of the states lies in shells that aren't named, such as most elements' outer s, or in no orbital, as between the atoms. Most metals' empty p shells aren't projected on, so their neighbours' counts and shares take in part of that weight.", "The remaining notes are on the crystal's structure and ground state.", "In our tests on oxides, the gap in r²SCAN with a U missed measured ones by 0.5 eV on average, and was about as often too wide as too narrow.", "r²SCAN+U can choose the wrong magnetic order, or give one to a crystal that really has none."], "caution": "The crystal's structure or ground state is in some doubt; see the notes after the results.", "structure": {"cell": {"a": 5.024, "b": 5.155, "c": 7.194, "alpha": 110.24, "beta": 107.73, "gamma": 93.76}, "sites": [["Cr", "1a", 0, 0, 0], ["V", "1h", 0.5, 0.5, 0.5], ["P", "2i", 0.0838, 0.3736, 0.7486], ["O", "2i", 0.1484, 0.1385, 0.8236], ["O", "2i", 0.1646, 0.6648, 0.9207], ["O", "2i", 0.2471, 0.3665, 0.5943], ["O", "2i", 0.2399, 0.6855, 0.3858], ["F", "2i", 0.3539, 0.1865, 0.2428]], "relaxed_in": "r²SCAN+U (U = 1 eV on Cr and 1 eV on V)", "starting_structure": "a calculated one from the Materials Project"}, "values": {"filled_shells": {"Cr 3d": {"electrons_per_atom": 3.9, "centre_eV": -2.54, "lower_mark_eV": -6.3, "upper_mark_eV": -0.4}, "V 3d": {"electrons_per_atom": 2.8, "centre_eV": -5.34, "lower_mark_eV": -8.5, "upper_mark_eV": -2.0}, "P 3p": {"electrons_per_atom": 1.0, "centre_eV": -5.94, "lower_mark_eV": -7.6, "upper_mark_eV": -2.8}, "O 2p": {"electrons_per_atom": 4.9, "centre_eV": -3.78, "lower_mark_eV": -7.4, "upper_mark_eV": -1.4}, "F 2p": {"electrons_per_atom": 5.5, "centre_eV": -5.1, "lower_mark_eV": -6.9, "upper_mark_eV": -3.1}}, "shares_within_0.3_eV_of_the_valence_band_top_percent": {"Cr 3d": 45, "O 2p": 44, "V 3d": 5, "F 2p": 1, "P 3p": 1, "the rest": 4}, "shares_within_0.3_eV_of_the_conduction_band_bottom_percent": {"V 3d": 71, "O 2p": 20, "F 2p": 5, "Cr 3d": 1, "P 3p": 1, "the rest": 3}, "shares_of_the_highest_filled_state_percent": {"O 2p": 52, "Cr 3d": 44, "P 3p": 1, "the rest": 3}, "shares_of_the_lowest_empty_state_percent": {"V 3d": 72, "O 2p": 20, "F 2p": 4, "P 3p": 2, "the rest": 3}, "other_spins_edge_below_the_valence_band_top_eV": 1.03, "other_spins_edge_above_the_conduction_band_bottom_eV": 0.15, "top_and_bottom_have_opposite_spins": false}, "ground_state": {"method": "r²SCAN+U", "program": "our DFT code", "energy_above_hull_meV_per_atom": 49, "magnetic_order": "ferromagnetic", "kind_of_order_is_decided_in_this_method": false}, "notes_on_the_results": {"notes": ["The remaining notes are on the crystal's structure and ground state.", "The magnetic order is undecided, since the lowest states are too close to rank with confidence.", "The gap depends on the order: in r²SCAN+U and on the same k-points, another state, with opposed spins and no net moment, has a gap that is 0.09 eV wider."]}, "run_times": {"this_property": ["Our DFT code, r²SCAN+U single point with density of states (14 atoms, 180 k-points, 1,296-point k-mesh for the density of states, spin-polarised): 90 s on 16 vCPUs (AMD EPYC)."]}}